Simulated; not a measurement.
{"formula": "ZrTaNb14", "space_group": "Cmmm", "property": "relaxed structure and formation energy", "method": {"name": "r²SCAN", "program": "dft", "known_error": "On alloys and other crystals with few anions or none in our tests, it missed measured formation enthalpies by 0.05 eV per atom and volumes by 1.5% on average. Its competing phases and elements may have used any of our builds. Put on one zero, their energies agreed within 0.13 meV per atom in nine of ten, but about one magnetic run in fifty ended in another state."}, "notes": ["A learned potential took the relaxation's first steps, and DFT finished it. No distortion of lower symmetry was looked for, except any that an order of spins or orbitals brings, so the crystal may be unstable against one.", "The values with spin–orbit coupling rest on a further run, with no atom moved. All the others leave it out.", "The hull is built from a list of measured and predicted phases of these elements, in the same method. Most of those were relaxed by a learned potential and then loosely by DFT, which in a few left the potential's cell as it was.", "In our tests the cohesive energies of 22 transition metals missed by 0.4 eV per atom on average, and a compound carries its elements' errors in proportion.", "The states at the Fermi level are averaged over about 0.1 eV.", "A label such as Nb1 counts that element's sites, in the structure's order.", "The formation energy is relative to ω-Zr (lower in r²SCAN than its usual form), bcc Ta and bcc Nb.", "Our list of phases has no other structure of this formula, so none was compared."], "values": {"formation_energy_eV_per_atom": 0.025, "energy_above_hull_meV_per_atom": 26, "cohesive_energy_eV_per_atom": 6.46, "band_gap_eV": 0.0, "states_at_fermi_level_per_eV_per_atom": 1.42, "unenhanced_sommerfeld_coefficient_mJ_per_K2_per_mol_of_atoms": 3.36, "density_g_per_cm3": 8.93, "volume_Å3_per_atom": 18.28, "magnetic_order": "none", "formation_energy_with_spin_orbit_eV_per_atom": 0.025, "band_gap_with_spin_orbit_eV": 0.0, "states_at_fermi_level_with_spin_orbit_per_eV_per_atom": 1.43, "dimensions_of_bonding": 3, "is_polar": false, "nearest_neighbours_Å": {"Nb–Nb": 2.78, "Ta–Nb": 2.89, "Zr–Nb": 2.89}, "neighbours": {"Zr": "12 Nb (4 at 2.89, 4 at 2.94 and 4 at 3.31 Å) and 2 Ta at 3.32 Å", "Ta": "12 Nb (4 at 2.89, 4 at 2.91 and 4 at 3.30 Å) and 2 Zr at 3.32 Å", "Nb1, Nb2 and Nb4": "14 Nb (8 at 2.78 to 2.89 and 6 at 3.26 to 3.33 Å)", "Nb3": "10 Nb (4 at 2.84, 2 at 3.32 and 4 at 3.38 Å), 2 Zr at 2.89 Å and 2 Ta at 2.89 Å", "Nb5": "12 Nb (8 at 2.84 to 2.91 and 4 at 3.32 to 3.33 Å), 1 Ta at 3.30 Å and 1 Zr at 3.31 Å", "Nb6": "12 Nb (6 at 2.78 to 2.91 and 6 at 3.26 to 3.38 Å), 1 Ta at 2.91 Å and 1 Zr at 2.94 Å"}, "lowest_mixture_of_other_formulas": [{"formula": "TaNb15", "space_group": "Cmmm", "share_of_atoms": 0.906, "formation_energy_eV_per_atom": -0.001, "structure_is_by_analogy": true}, {"formula": "Zr", "share_of_atoms": 0.062}, {"formula": "Ta3Nb13", "space_group": "Amm2", "share_of_atoms": 0.031, "formation_energy_eV_per_atom": -0.003, "structure_is_from": "Alexandria"}], "energy_above_that_mixture_meV_per_atom": 26}, "structure": {"cell": {"a": 6.643, "b": 9.46, "c": 9.308}, "sites": [["Zr", "2a", 0, 0, 0], ["Ta", "2b", 0.5, 0, 0], ["Nb", "2c", 0.5, 0, 0.5], ["Nb", "2d", 0, 0, 0.5], ["Nb", "4e", 0.25, 0.25, 0], ["Nb", "4f", 0.25, 0.25, 0.5], ["Nb", "8n", 0, 0.2503, 0.248], ["Nb", "8o", 0.2532, 0, 0.2589]], "relaxed_in": "r²SCAN", "before_relaxation": {"source": "a calculated one from the Alexandria database", "space_group": "Cmmm", "cell": {"a": 6.642, "b": 9.528, "c": 9.354}, "sites": [["Zr", "2a", 0, 0, 0], ["Ta", "2b", 0.5, 0, 0], ["Nb", "2c", 0.5, 0, 0.5], ["Nb", "2d", 0, 0, 0.5], ["Nb", "4e", 0.25, 0.25, 0], ["Nb", "4f", 0.25, 0.25, 0.5], ["Nb", "8n", 0, 0.2503, 0.2485], ["Nb", "8o", 0.2535, 0, 0.2583]]}}, "notes_on_the_results": {"notes": ["No lower state came from starting with parallel or opposed spins."]}, "run_times": {"relaxation_and_ground_state": ["The learned potential PET-MAD, first guess at the structure, which DFT may not use (16 atoms): 17 s on 4 vCPUs (AMD EPYC).", "r²SCAN single point, 2 runs (16 atoms): 10 s (108 k-points, light settings) and 39 s (32 k-points, spin-polarised) on 4 vCPUs.", "r²SCAN single point, 12 runs (16 atoms): from 7 s to 34 s (both of those: 108 k-points, spin-polarised, light settings) on 16 vCPUs, summing to 3.5 min.", "r²SCAN relaxation, 2 runs (16 atoms): 12 s (144 k-points, 6 steps) and 33 s (768 k-points, 5 steps) on 16 vCPUs (AMD EPYC).", "r²SCAN single point with band energies (16 atoms, 144 k-points, bands at 140 k-points): 13 s on 16 vCPUs (AMD EPYC).", "r²SCAN single point with density of states (16 atoms, 90 k-points, 720-point k-mesh for the density of states): 25 s on 16 vCPUs (Intel Xeon).", "r²SCAN+SOC single point with density of states (16 atoms, 90 k-points, 720-point k-mesh for the density of states): 55 s on 16 vCPUs (AMD EPYC).", "Together these used 97 vCPU-minutes."]}}